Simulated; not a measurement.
{"formula": "RhPtSb2", "space_group": "P-3m1", "property": "optical response and colour of a metal", "method": {"name": "r²SCAN", "program": "dft", "known_error": "In our tests on 21 metals, its reflectance near 633 nm missed the measured one by 4 percentage points in the median, but by 19 to 28 in copper, TiN and AuAl₂, and in an earlier test by 38 in VN."}, "notes": ["The spectrum is that of independent particles, without local fields or spin–orbit coupling. The free electrons' damping isn't calculated, but taken as 0.1 eV. The transitions between bands are smeared by 0.1 eV, and their lifetimes, which would smooth peaks and dips, are left out.", "A reflectance is a flat surface's at normal incidence, and the colour is that of its mirror reflection in daylight. They and ε are means over polarisations. The film is free-standing and has that mean ε, and the sunlight is AM1.5G. The sphere is far smaller than the wavelength, and a value for a range is a mean over photon energy.", "The lowest plasmon is taken as the first energy at which ε₁ rises through zero with an ε₂ under 2, or under 5 if that zero is sharp. The strongest peak of energy loss can lie far higher. Over 8 eV ε₁ often grazes zero, so the plasmon can be many eV wide, and another zero could have counted. Its energy hasn't been tested against measurement."], "structure": {"cell": {"a": 4.073, "c": 5.548}, "sites": [["Rh", "1a", 0, 0, 0], ["Pt", "1b", 0, 0, 0.5], ["Sb", "2d", "1/3", "2/3", 0.2408]], "relaxed_in": "r²SCAN", "starting_structure": "a guess, made by putting other elements into another crystal's structure, and relaxing or resizing it with learned potentials"}, "values": {"unscreened_plasma_energy_of_free_electrons_eV": 6.29, "least_unscreened_plasma_energy_over_polarisations_eV": 5.89, "polarisation_of_plasmon_and_onset": "none, as they are those of the mean ε", "lowest_plasmon_eV": 17.63, "interband_onset_eV": null, "reflectance_percent": {"450 nm": 45, "550 nm": 58, "633 nm": 63, "650 nm": 63}, "permittivity_at_633_nm": {"ε1": -9.1, "ε2": 16}, "interband_ε2": {"0.5 eV": 48, "0.75 eV": 34, "1 eV": 26, "1.25 eV": 25, "1.5 eV": 21, "2 eV": 15, "3 eV": 8.5, "5 eV": 10}, "plasmonic_quality_−ε1/ε2_at_633_nm": 0.56, "colour_CIELAB": {"L*": 81, "a*": -1, "b*": 12, "C*": 12}, "sunlight_absorbed_by_an_opaque_piece_percent": 35, "daylight_through_a_10_nm_film_percent": 31, "width_of_hyperbolic_range_eV": 0.0, "absorption_of_a_small_sphere_in_water_um2_per_um3": {"400 to 700 nm": 22, "700 to 1350 nm": 5.4}, "mean_interband_ε2_from_800_to_2500_nm": 29}, "ground_state": {"method": "r²SCAN", "program": "dft", "energy_above_hull_meV_per_atom": 2, "magnetic_order": "none"}, "notes_on_the_results": {"notes": ["The free electrons' plasma energy is 6.29 eV (6.5 across c and 5.9 along c). The mean ε₁ first rises through zero at 3.09 eV, but with an ε₂ of 8.5 that is too damped to count as a plasmon. The lowest zero that is sharp, or has little loss, is the plasmon at 17.63 eV.", "Up to 8 eV, the mean ε₂ of the transitions between bands has a local peak of 11 at 4.6 eV. It is already over 1 at 0.3 eV, the lowest energy that is looked at, so no onset is given. A clear window, in which it stays under 1 just above the plasmon, is looked for only where the plasmon lies under 5 eV.", "At 633 nm, by axis, ε is −13 + 17i across c and −2.0 + 15i along c. Depending on the polarisation, it reflects 69% across c and 52% along c, a contrast of 17 points.", "Between 0.5 and 5 eV, a small sphere of it in water absorbs with its most prominent peak at 2.76 eV, where its cross-section for each volume is 33 μm² per μm³ and ε is −1.2 + 6.7i for the polarisation that absorbs most. By 5 eV that cross-section has risen further, to 50. The sphere's plasmon needs ε₁ near −3.5 and a small ε₂.", "From 3.86 eV to 4.97 eV, ε₁ is negative for one polarisation and positive for another, and that is the widest of several such stretches. But to count as hyperbolic it has to be larger in size than ε₂ in both, and no such range is 0.05 eV wide. Within that stretch it comes nearest at 4.79 eV, where ε is −1.1 + 9.7i across c and 1.4 + 12i along c."]}, "run_times": {"this_property": ["r²SCAN single point with independent-particle optics (4 atoms, 864 k-points, 68 bands, k·p interpolation between the k-points): 39 s on 4 vCPUs (AMD EPYC)."]}}